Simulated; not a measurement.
{"formula": "Cs2Se2O5", "space_group": "Cm", "property": "refractive index and optical absorption", "method": {"name": "r²SCAN+rVV10 by independent particles, moved to HSE06's gap, without excitons, local fields, phonons or spin–orbit coupling", "program": "dft", "known_error": "In our tests on 54 crystals with direct gaps over 1.2 eV, it missed the refractive index measured below the gap by 3% on average, while Abbe numbers were about a quarter too high, and absorption near the edge was often only half the measured."}, "notes": ["Local fields, which are strong in a molecule or a molecular ion, would lower the index most along its bonds, and can halve the birefringence.", "Coordinates of k are in the reciprocal axes of the conventional cell.", "The remaining notes are on the crystal's structure and ground state.", "The gap in r²SCAN+rVV10 is typically 20 to 30% too narrow, by our tests."], "values": {"refractive_index_at_long_wavelengths": 1.76, "electronic_permittivity": 3.1, "refractive_index_at_589_nm": 1.79, "refractive_index_at_589_nm_by_polarisation": {"nearly perpendicular to the ab plane": 1.7, "at 6° from a": 1.82, "along b": 1.85}, "birefringence_at_long_wavelengths": 0.139, "birefringence_at_589_nm": 0.148, "abbe_number": 35, "onset_of_direct_absorption_at_1_per_μm_eV": 5.12, "onset_above_band_gap_eV": 0.2, "onset_of_direct_absorption_at_10_per_μm_eV": 5.19, "direct_absorption_at_589_nm_per_μm": 0, "efficiency_of_an_ideal_solar_cell_0.5_μm_thick_by_direct_absorption_percent": 0.0}, "structure": {"cell": {"a": 7.783, "b": 11.993, "c": 4.027, "beta": 94.38}, "sites": [["Cs", "4b", 0, 0.2376, 0], ["Se", "2a", 0.2549, 0, 0.3573], ["Se", "2a", 0.6654, 0, 0.5602], ["O", "2a", 0.4769, 0, 0.2379], ["O", "4b", 0.2556, 0.113, 0.5975], ["O", "4b", 0.2658, 0.3883, 0.4272]], "relaxed_in": "r²SCAN+rVV10", "starting_structure": "a calculated one from the Alexandria database"}, "ground_state": {"method": "r²SCAN+rVV10", "program": "dft", "energy_above_hull_meV_per_atom": 28, "magnetic_order": "none"}, "notes_on_the_results": {"notes": ["Every transition is moved up by 1.00 eV, which makes the least direct gap 5.12 eV, as in HSE06. The band gap in HSE06 is 4.92 eV, and without phonons nothing is absorbed between the two.", "The transition across r²SCAN+rVV10's least direct gap, at a point near k = (0.58, 0.02, −0.5), is weak: its Kane energy 2|p|²/m is 0.46 eV, as a mean over polarisations. The first transition at that point whose mean Kane energy is 1 eV or more lies 1.86 eV higher. But absorption is strong just above that gap, so the transition across the least direct gap doesn't describe the edge.", "Some polarisation reaches 1 per μm at 5.12 eV, and at 5.79 eV all of them do, a spread of 0.66 eV. The first polarisation lies nearly perpendicular to the bc plane and the last along a, 12° apart.", "Up to 12 eV, the mean ε₂, smoothed by 0.1 eV, has 6 peaks, of which the lowest in energy and the most prominent are 2.8 at 5.4 eV, 2.6 at 7.1 eV, 2.8 at 7.8 eV and 3.7 at 11.1 eV.", "The onsets share the error of HSE06's gap. In our tests on crystals other than halides to which it gave 4 to 6 eV, HSE06 missed 14 measured band gaps by 0.4 eV on average, nearly always too narrow, and 28 edges of absorption by as much, either way.", "The remaining notes are on the crystal's structure and ground state.", "The crystal's relaxation began in space group P1 with 9 atoms in the primitive cell, and ended within 0.03 Å of the higher symmetry of space group Cm.", "The crystal lies 28 meV per atom above another structure of this formula, one built by analogy with a form of Cs₂Te₂O₅, in space group Pbca."]}, "run_times": {"this_property": ["HSE06 single point with band energies (9 atoms, 40 k-points, bands at 7 k-points): 22 s on 16 vCPUs (Intel Xeon).", "r²SCAN+rVV10 single point with independent-particle optics (9 atoms, 96 k-points, 77 bands, k·p interpolation between the k-points): 65 s on 4 vCPUs (Intel Xeon).", "r²SCAN+rVV10 single point with independent-particle optics (9 atoms, 96 k-points, 1 k-point for the optics, 20 empty bands): 57 s on 4 vCPUs (Intel Xeon).", "Together these used 14 vCPU-minutes."]}}